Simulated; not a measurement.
{"formula": "La3EuO4Cl4", "space_group": "Pmm2", "property": "magnetic ordering temperature, exchange couplings and magnons", "method": {"name": "r²SCAN+U (U = 5.4 eV on Eu) linear response, with a classical Monte Carlo", "program": "The DFT code and UppASD 6.0.2", "known_error": "Our tests had too few crystals with such spins to give its error."}, "notes": ["These values belong to the calculated collinear order, which may well not be the real one, and another order would have others.", "The spins are turned slightly, with all the electrons free to relax, and the energy is mapped on E = −Σ J e·e over pairs of unit vectors, so a positive J favours parallel spins.", "The response is on a k-mesh of 108 points, with 132 empty bands and a smearing of 0.05 eV.", "The Curie–Weiss temperature is much rougher than an ordering temperature, and can have the wrong sign where couplings compete.", "With the same couplings, quantum spins S would have mean-field and Curie–Weiss temperatures (S + 1)/S times as large as these classical ones.", "The model leaves out the spins' dipolar energy, which matters where they order at a few kelvin.", "With a U the couplings and magnons may still be too strong. Classical spins order too low, which can hide that in the temperature.", "The remaining notes are on the crystal's structure and ground state.", "r²SCAN puts Eu's filled 4f levels too high, which narrows the gap of a compound of divalent Eu or closes it, and its volume can be 5% too small. It also binds trivalent Eu too weakly, by about 0.6 eV for each Eu atom beyond its usual error, in our test against measurement.", "Beside the open 4f shell of trivalent Ce, Eu or Yb, the gap in r²SCAN usually opens at the 4f levels, and was 4 to 8 times too narrow in our tests on five oxides.", "r²SCAN can choose the wrong magnetic order, or give one to a crystal that really has none."], "caution": "Some of these results are doubtful; see the notes after them.", "structure": {"cell": {"a": 4.076, "b": 8.146, "c": 6.937}, "sites": [["La", "1a", 0, 0, 0], ["La", "2h", 0.5, 0.2521, 0.3536], ["Eu", "1b", 0, 0.5, 0.0108], ["O", "1c", 0.5, 0, 0.177], ["O", "1d", 0.5, 0.5, 0.1748], ["O", "2g", 0, 0.2555, 0.1759], ["Cl", "1a", 0, 0, 0.5452], ["Cl", "1b", 0, 0.5, 0.5513], ["Cl", "2h", 0.5, 0.2538, 0.8115]], "relaxed_in": "r²SCAN", "starting_structure": "a guess, made by putting other elements into another crystal's structure, and relaxing or resizing it with learned potentials"}, "values": {"curie_temperature_K": null}, "ground_state": {"method": "r²SCAN", "program": "dft", "energy_above_hull_meV_per_atom": 7, "magnetic_order": "ferromagnetic", "kind_of_order_is_decided_in_this_method": false}, "notes_on_the_results": {"notes": ["None of the figures below is given as a value, since its Eu has the moment of the trivalent ion, whose real orbital moment cancels its spin, so that the real crystal may lack the model's spins on Eu.", "In this calculation it is an insulator. Its spins are Eu 5.99 μB, with what they induce around them.", "The chief couplings in meV, each with the first atom's number of such neighbours: Eu–Eu −0.44 (2 at 4.08 Å).", "All of one atom's couplings add up to: Eu −0.88 meV. The model fades them out between 7 and 14 Å, and each sum is of the faded ones, though the chief couplings are given whole.", "Cooled in UppASD, the model ends in another collinear order, 0.90 meV per spin below this order. In that state the Eu–Eu pairs at 4.08 Å that are parallel in this order have a mean cosine of −1.00, and the Eu–Eu pairs at 8.05 Å that are parallel in this order have a mean cosine of −1.00.", "In a classical Monte Carlo (UppASD) the cooled state orders at 0.73 K, against 3.5 K in mean field. That state isn't the collinear order that was calculated. Couplings from small turns may not hold so far from the calculated order, so they suggest only that turning some spins would lower it. In one direction its order has next to no stiffness, since its layers or chains are hardly coupled or since couplings cancel, and a lone layer or chain of such spins never quite orders. So the Monte Carlo's figure is only an estimate: the temperature at which the order spreads across the finite sample that was simulated, or across one of its layers. Whether and where the real crystal orders would depend on its anisotropy and on quantum fluctuations, which are left out. The Curie–Weiss temperature is −3.4 K for these classical spins.", "In our tests this response put near neighbours' couplings up to about 4 meV too far in favour of the order that it started from. With couplings as weak as these, that can decide whether the order is stable, and raise its temperature and its magnons' energies and speeds.", "The remaining notes are on the crystal's structure and ground state.", "Its Eu has a moment of about 6 μB, which marks it as trivalent, or nearly so. The real trivalent ion has no moment in its ground state, since its orbital moment, which is left out here, cancels its spin. r²SCAN also puts its one empty majority-spin 4f level at or just above the Fermi level, which closes any real gap or makes it far too narrow.", "The magnetic order is undecided, since the lowest states are too close to rank with confidence."]}, "run_times": {"this_property": ["r²SCAN+U single point (12 atoms, 60 k-points, spin-polarised, light settings): 2.4 min on 4 vCPUs (Intel Xeon).", "r²SCAN+U single point with exchange couplings (12 atoms, 108 k-points, spin-polarised): 3.1 min on 16 vCPUs (Intel Xeon).", "UppASD, classical Heisenberg Monte Carlo temperature scan with the model's ground state (1 spin and 24 couplings per cell, supercells of some thousands of spins): 25 s on 16 vCPUs (AMD EPYC).", "Together these used 66 vCPU-minutes."]}}